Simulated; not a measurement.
{"formula": "Ag2AuAsS4", "space_group": "I-4", "property": "dielectric response", "method": {"name": "r²SCAN perturbation theory, at 0 K", "program": "dft", "known_error": "In our tests against measurements, in r²SCAN, electronic permittivities were typically 5% off (81 crystals)."}, "notes": ["The remaining notes are on the crystal's structure and ground state.", "The ground state's two gaps alone don't show whether spin–orbit coupling has inverted the bands.", "r²SCAN puts Cu's and Ag's filled d levels too high, so such a compound's gap is typically 0.6 to 1.1 eV too narrow, and can close."], "caution": "Some of these results are doubtful; see the notes after them.", "structure": {"cell": {"a": 5.722, "c": 11.01}, "sites": [["Ag", "2a", 0, 0, 0], ["Ag", "2c", 0, 0.5, 0.25], ["Au", "2b", 0, 0, 0.5], ["As", "2d", 0, 0.5, 0.75], ["S", "8g", 0.2195, 0.2724, 0.6335]], "relaxed_in": "r²SCAN", "starting_structure": "a calculated one from the Alexandria database"}, "values": {"static_permittivity": null, "electronic_permittivity": null, "ionic_permittivity": null, "refractive_index": null, "principal_refractive_indices": null, "birefringence": null, "reflectance_below_the_gap": null, "electronic_polarisability_Å3_per_formula_unit": null, "static_permittivity_tensor": null, "electronic_permittivity_tensor": null, "born_charges_e": null, "infrared_active_frequencies_cm-1": null, "permittivity_that_each_adds": null, "other_optical_frequencies_cm-1": null, "highest_polar_longitudinal_frequency_cm-1": null}, "ground_state": {"method": "r²SCAN", "program": "dft", "energy_above_hull_meV_per_atom": 93, "magnetic_order": "none"}, "notes_on_the_results": {"notes": ["The numbers that follow are only as calculated, and are too unsure to count as results. In r²SCAN the least direct gap is only 0.26 eV, under our limit of 0.3 eV, below which the response to a field may not be converged.", "Electronic permittivity ε∞, with the ions held: 11.28 in the plane of a and b and 11.55 along c, with a mean of 11.37. Well below the gap and above the vibrations, the mean gives a refractive index of 3.372, and the birefringence is 0.040, with the higher index for a field along c. The least direct gap is only 0.26 eV in r²SCAN, whose gaps are usually too narrow, so the electronic permittivity and the figures that grow with it may be too large. In our tests r²SCAN's ε∞ was 7% above measurement in GaAs, but 29% in Cu₂O, whose band edge has d states.", "Born charges in e, as means over directions: Ag1 +1.25, Ag2 +1.16 (principal values +0.77, +1.35 and +1.35), Au +1.58 (principal values +1.36, +1.69 and +1.69), As +3.02, S −1.75 (principal values −3.13, −1.14 and −0.99).", "The static permittivity is too unsure to count as a result. A vibration at Γ is imaginary, at 41i cm⁻¹, so in r²SCAN the crystal would distort, unless zero-point motion or heat holds it. The ions' response holds only at a minimum. From the electrons and the real vibrations alone, the static permittivity would be 18.1 in the plane of a and b and 17.0 along c, with a mean of 17.7. That leaves out a polar vibration that came out imaginary or at zero, so a real crystal's value may be far higher for a field along that vibration's dipole.", "Optical vibrations at Γ, without the longitudinal shift, in cm⁻¹: 41i* (×2), 21*, 40* (×2), 58*, 108* (×2), 114*, 209* (×2), 216*, 217* (×2), 227, 251, 269*, 324, 338* (×2), 342*. Those marked * are infrared-active. The lowest optical vibration's kinetic energy is 54% Au, 26% Ag and 13% S, and the highest one's 64% S and 36% As. With the field that a long polar wave brings, the highest frequency in any direction is 360 cm⁻¹.", "By site, the lowest vibration's kinetic energy is 54% Au, 24% Ag2 and 13% S.", "Spin–orbit coupling may invert the bands, and these values, which leave it out, could then be far off."]}, "run_times": {"this_property": ["r²SCAN DFPT Γ-point phonons, permittivity and Born charges with their ground state (8 atoms, 200 k-points, further k-points of its own for the field's response): 2.1 min on 16 vCPUs (Intel Xeon)."]}}